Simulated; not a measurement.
{"material": "A free film of monoclinic (P2₁/c) Hf0.5Zr0.5O2 with (111) faces, 5 layers of cations thick, at its crystal's own lattice, with 1 × (O replaced by 2 F) on each face of the cell", "series": ["A free film of monoclinic (P2₁/c) Hf0.5Zr0.5O2 with (111) faces, 5 layers of cations thick, at its crystal's own lattice, with both faces ended alike. What changes is the ending.", "A free film of a compound in the phase monoclinic (P2₁/c) with (111) faces, 5 layers of cations thick, at its crystal's own lattice, with 1 × (O replaced by 2 F) on each face of the cell. What changes is the compound.", "A free film of Hf0.5Zr0.5O2 with faces that come from the fluorite cube's {111}, 5 layers of cations thick, at its crystal's own lattice, with 1 × (O replaced by 2 F) on each face of the cell. What changes is the phase and its face.", "A free film of monoclinic (P2₁/c) Hf0.5Zr0.5O2 with (111) faces, 5 layers of cations thick, at its crystal's own lattice, with n × (O replaced by 2 F) on each face of the cell. What changes is the number n."], "method": "Plane-wave PAW DFT in VASP 6.6.1, with static nuclei and a 600 eV cutoff, on a neutral periodic film of Zr10Hf10O38F4 with 14 Å of vacuum and a dipole correction. It was cut from the crystal's r²SCAN+rVV10 structure (indexed on a cell of 5.107, 5.209 and 5.268 Å at 90.0°, 99.2° and 90.0°), with a face of 7.295 × 7.409 Å at 115.0°. Hf and Zr fill alternate planes, which cross the film. Energies are on a 1×2 k-mesh that is shifted off Γ. Levels are on a 2×2 one with Γ, which can miss a band's edge, and so are HSE06's energies, as differences from r²SCAN+rVV10's. One-shot HSE06 is HSE06's energy and levels on r²SCAN+rVV10's orbitals, without self-consistency. There is no vibrational energy, substrate or electrode. The learned potential PET-MAD, with an electrostatic term of ours, relaxed 858 arrangements of a face on 1 cut of the crystal, with the inside held, and then 48 whole films. With its steps, r²SCAN+rVV10 relaxed 3 structures, and this is the lowest that keeps the phase. The others ended +0.15 and +0.22 eV from it. No larger cell was searched, and no other phase unless the film fell into it. Every atom was free, with no symmetry. The other functionals' values are single points on that structure and on its crystal's. By our own marks, a film keeps its phase if at most a twentieth of its middle layers' bonds break, as few are new, and as vectors they lie within 0.42 Å of the crystal's on average. A bond that moves by over 1.2 Å counts as broken.", "known_errors": ["We have no measured energy for this sort of ending.", "The crystals' ionisation energies in HSE06, one-shot or self-consistent, against 9 from photoemission on oxides and GaN: 7% off on average (our mark is 10%), and 3 are too large in size; the changes between them are 71% off (mark 50%), and 24 of 27 go the right way. This missed our marks.", "A search with twice the effort, from another seed, found a lower form, by over 0.02 J/m², in 3 of 34 films with an ending or moved ions that keep their phase. The largest gain was 0.09 J/m², or 8% of their mean surface energy.", "The records give the forms so found, but a film with no such start may have missed as much.", "In PBEsol, Quantum ESPRESSO's energies for each area differ from VASP's by 1.1% on average, in 82 of our bare films.", "On average over the 306 of our bare Hf0.5Zr0.5O2 films that had both, one-shot HSE06 differs from self-consistent HSE06 by 0.2% in the energy for each area, +0.05 eV (+0.6%) in the ionisation energy and +0.13 eV (+2.4%) in the gap."], "thickness_at_the_crystal's_density_nm": 1.41, "r²SCAN+rVV10_phase": "Of the 56 bonds that its middle has as cut, it has broken 0, and it has made 0 new. As vectors they lie 0.02 Å from the crystal's. The coordination there is 6.7. So it keeps its phase.", "energies": {"about": "The film's energy over that of its crystal and the gases, for the area of its two faces, so it's their mean. The cell takes up 4 HF and gives off 2 H2O, as free molecules at 0 K.", "surface_energy_J_per_m2": {"r²SCAN+rVV10": 0.833, "r²SCAN": 0.625, "PBEsol": 0.633, "LDA": 0.792, "one-shot HSE06": 0.576, "spread_as_percent_of_the_main_value": 31}, "the_compound's_usual_phase": "monoclinic (P2₁/c)", "the_film's_energy_over_that_phase's_crystal_and_the_gases_meV_per_cation": {"r²SCAN+rVV10": 254.6, "r²SCAN": 191.0, "PBEsol": 193.7, "LDA": 242.1, "one-shot HSE06": 176.0}, "coverage": "2.04 × (O replaced by 2 F) per nm²", "energy_of_the_change_from_the_bare_film_eV": {"for": "each (O replaced by 2 F)", "r²SCAN+rVV10": -2.479, "r²SCAN": -2.403, "PBEsol": -2.159, "LDA": -2.405, "one-shot HSE06": -2.196, "methods_agree_on_the_sign": "yes"}}, "r²SCAN+rVV10_stress": {"about": "The film's stress beyond its crystal's, as the mean of its two faces. It's positive where a face would shrink, and x is along the cell's first axis.", "surface_stress_N_per_m": {"xx": 4.12, "yy": 2.35, "xy": -0.79}}, "levels_eV": {"the_top's_vacuum_over_the_bottom's": {"r²SCAN+rVV10": -0.03, "r²SCAN": -0.03, "PBEsol": -0.02, "LDA": -0.02}, "about_the_edges": "Against the vacuum beside each face. The film's own edges are its last filled and first empty levels, wherever in the film they lie. The crystal's edges are those of the bulk, placed by the mean potential at the middle layers' cations, so they leave out surface states and confinement.", "the_film's_own_edges": {"r²SCAN+rVV10": {"top": {"ionisation_energy": 7.85, "electron_affinity": 3.54}, "bottom": {"ionisation_energy": 7.88, "electron_affinity": 3.57}, "gap": 4.31}, "one-shot HSE06": {"top": {"ionisation_energy": 8.6, "electron_affinity": 3.09}, "bottom": {"ionisation_energy": 8.62, "electron_affinity": 3.12}, "gap": 5.5}}, "the_crystal's_edges": {"r²SCAN+rVV10": {"top": {"ionisation_energy": 7.96, "electron_affinity": 3.69}, "bottom": {"ionisation_energy": 7.98, "electron_affinity": 3.71}, "gap": 4.27}, "one-shot HSE06": {"top": {"ionisation_energy": 8.69, "electron_affinity": 3.24}, "bottom": {"ionisation_energy": 8.71, "electron_affinity": 3.27}, "gap": 5.45}}, "change_in_the_crystal's_ionisation_energy_from_the_bare_film_as_the_faces'_mean": {"r²SCAN+rVV10": 0.69, "one-shot HSE06": 0.69, "methods_agree_on_the_sign": "yes"}}, "r²SCAN+rVV10_structure": {"about": "Coordinations are Hoppe's effective ones, with their weighted bond lengths. An anion's charge is Bader's, with its hydrogens'. A face's anions are those down to 1.2 Å under its outer layer of cations.", "space_group_within_0.05_A": "P1", "its_cut_leaves_two_like_faces": true, "the_crystal": {"coordination": 6.7, "bond_A": 2.134, "bader_charge_e": 2.66, "anions": ["4 O on 3 cations at 2.09 Å, -1.31 e", "4 O on 4 cations at 2.20 Å, -1.36 e"]}, "layers_of_cations_from_the_top": {"coordination": [5.8, 6.7, 6.7, 6.7, 5.8], "bond_A": [2.108, 2.134, 2.133, 2.134, 2.106], "bader_charge_e": [2.67, 2.66, 2.66, 2.66, 2.67]}, "spacings_between_them_A": [2.828, 2.825, 2.825, 2.827], "their_changes_from_the_crystal's_percent": [0.1, 0.0, 0.0, 0.1], "each_face's_anions_and_any_foreign_ones_inside": {"top": ["1 F on 1 cation at 1.92 Å, -0.70 e", "1 F on 2 cations at 2.14 Å, -0.76 e", "1 O on 2 cations at 1.99 Å, -1.25 e", "3 O on 3 cations at 2.16 Å, -1.33 e", "2 O on 4 cations at 2.19 Å, -1.36 e"], "bottom": ["1 F on 1 cation at 1.92 Å, -0.71 e", "1 F on 2 cations at 2.14 Å, -0.76 e", "1 O on 2 cations at 1.99 Å, -1.24 e", "3 O on 3 cations at 2.16 Å, -1.33 e", "2 O on 4 cations at 2.20 Å, -1.35 e"]}, "cell_A": [[7.295, 0.0, 0.0], [-3.13, 6.715, 0.0], [0.0, 0.0, 28.5]], "fractional_positions": {"F": "0.4067 0.6184 0.7542; 0.3074 0.2288 0.7431; 0.2624 0.9191 0.2556; 0.1621 0.5300 0.2458", "O": "0.9758 0.3576 0.7268; 0.5393 0.0210 0.7205; 0.9486 0.8493 0.7170; 0.1849 0.6897 0.6796; 0.5734 0.5115 0.6759; 0.1339 0.1726 0.6657; 0.7895 0.2798 0.6521; 0.6978 0.9064 0.6400; 0.3497 0.0121 0.6305; 0.9000 0.6621 0.6237; 0.2997 0.5064 0.6181; 0.5373 0.3382 0.5800; 0.9375 0.1684 0.5718; 0.4827 0.8219 0.5662; 0.1504 0.9334 0.5558; 0.0504 0.5594 0.5422; 0.7131 0.6699 0.5332; 0.2645 0.3292 0.5237; 0.6607 0.1621 0.5176; 0.9015 0.9951 0.4808; 0.2973 0.8222 0.4737; 0.8478 0.4818 0.4663; 0.5167 0.5926 0.4567; 0.4153 0.2180 0.4431; 0.0777 0.3296 0.4332; 0.6243 0.9831 0.4255; 0.0247 0.8185 0.4185; 0.2625 0.6510 0.3806; 0.6623 0.4889 0.3745; 0.2107 0.1392 0.3686; 0.8705 0.2455 0.3583; 0.7768 0.8715 0.3466; 0.4284 0.9805 0.3336; 0.9890 0.6411 0.3213; 0.3771 0.4667 0.3198; 0.6140 0.3099 0.2816; 0.0235 0.1273 0.2767; 0.5861 0.7927 0.2725", "Hf": "0.2646 0.9908 0.6999; 0.8135 0.0675 0.6994; 0.6180 0.6441 0.6051; 0.1868 0.7184 0.6004; 0.9844 0.3050 0.5044; 0.5487 0.3779 0.5021; 0.3465 0.9601 0.4053; 0.9084 0.0331 0.4036; 0.7012 0.6077 0.3078; 0.2829 0.6902 0.3000", "Zr": "0.2796 0.4645 0.6996; 0.8598 0.5463 0.6918; 0.6538 0.1212 0.5951; 0.2145 0.1937 0.5933; 0.0137 0.7764 0.4966; 0.5768 0.8484 0.4942; 0.3747 0.4347 0.3985; 0.9434 0.5082 0.3936; 0.2988 0.1626 0.2983; 0.7506 0.0850 0.2981"}}, "run_times": ["a crystal's r²SCAN+rVV10 relaxation in VASP, with steps from PET-MAD (12 atoms): 255 s on 16 vCPUs (AMD EPYC).", "a search of the faces with the learned potential PET-MAD, 5 runs (60 to 62 atoms): 207 to 643 s each on 16 vCPUs (AMD EPYC, Intel Xeon).", "a film's r²SCAN+rVV10 relaxation in VASP, with steps from PET-MAD, 4 runs (60 to 62 atoms): 554 to 899 s each on 16 vCPUs (AMD EPYC, Intel Xeon).", "relaxations with the learned potential PET-MAD, 3 runs (60 to 62 atoms): 29 to 81 s each on 8 vCPUs (AMD EPYC, Intel Xeon).", "a film's single points in VASP, in r²SCAN+rVV10, r²SCAN, PBEsol and the LDA, with Bader's charges by critic2, 2 runs (60 to 62 atoms): 1,154 to 1,347 s each on 16 vCPUs (Intel Xeon).", "a film's one-shot HSE06 single point in VASP, after one in r²SCAN+rVV10, 2 runs (60 to 62 atoms): 1,545 to 1,679 s each on 16 vCPUs (AMD EPYC, Intel Xeon).", "a crystal's single points in VASP, in r²SCAN+rVV10, r²SCAN, PBEsol and the LDA, with Bader's charges by critic2 (12 atoms): 268 s on 8 vCPUs (AMD EPYC).", "a crystal's one-shot HSE06 single point in VASP, after one in r²SCAN+rVV10, 2 runs (12 atoms): 210 to 264 s each on 8 vCPUs (AMD EPYC).", "a crystal's single points in VASP, in r²SCAN+rVV10, r²SCAN, PBEsol and the LDA, with Bader's charges by critic2 (12 atoms): 322 s on 16 vCPUs (AMD EPYC).", "a molecule's r²SCAN+rVV10 relaxation in VASP, and its single points in the other functionals, 2 runs (2 to 3 atoms): 457 to 496 s each on 16 vCPUs (AMD EPYC)."]}